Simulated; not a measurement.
{"formula": "Ag2GaSnS4", "space_group": "I-4", "property": "electric field gradients and quadrupole couplings", "method": {"name": "r²SCAN", "program": "dft", "known_error": "In our tests on 74 crystals, none a known magnet or with a U, 83 quadrupole couplings lay typically 10% from the measured ones, but small ones can be far off, and in four salts with nearly degenerate d orbitals Fe's Mössbauer splittings were mostly 1.6 to 3 times too large."}, "notes": ["The gradients are for atoms at rest. Vzz is the tensor's principal value of largest size. A coupling is the size of eQVzz/h, for the isotope's tabulated quadrupole moment Q (Stone, IAEA, INDC(NDS)-0833, 2021). A site's number counts its element's sites in the structure's order.", "Spin–orbit coupling is left out, which can move the gradients at and beside Sn. In our tests it moved some heavy elements' by next to nothing, and Bi's in Bi₂Se₃ by over half.", "The gradients are those of the magnetic state, whose order, uneven filling of the orbitals or slight distortion can give a site a gradient or an asymmetry that the structure's symmetry forbids. Where it makes a site's atoms differ, the largest is given. An NQR line leaves out the hyperfine field of that order, which would split it."], "caution": "Some of these results are doubtful; see the notes after them.", "structure": {"cell": {"a": 5.821, "c": 11.315}, "sites": [["Ag", "2a", 0, 0, 0], ["Ag", "2c", 0, 0.5, 0.25], ["Ga", "2b", 0, 0, 0.5], ["Sn", "2d", 0, 0.5, 0.75], ["S", "8g", 0.2254, 0.234, 0.3854]], "relaxed_in": "r²SCAN", "starting_structure": "a calculated one from the Alexandria database"}, "values": {"sites": {"Ag1": {"Vzz_1e21_V_per_m2": 5.34, "asymmetry": 0.0}, "Ag2": {"Vzz_1e21_V_per_m2": -0.36, "asymmetry": 0.0}, "Ga": {"Vzz_1e21_V_per_m2": 0.37, "asymmetry": 0.0, "Vzz_axis": "along c", "isotope": "69Ga", "quadrupole_coupling_size_MHz": 1.52, "highest_NQR_line_MHz": 0.759}, "Sn": {"Vzz_1e21_V_per_m2": -2.36, "asymmetry": 0.0}, "S": {"Vzz_1e21_V_per_m2": -7.21, "asymmetry": 0.9, "isotope": "33S", "quadrupole_coupling_size_MHz": 12.1, "highest_NQR_line_MHz": 6.82}}}, "ground_state": {"method": "r²SCAN", "program": "dft", "energy_above_hull_meV_per_atom": 95, "magnetic_order": "ferromagnetic", "kind_of_order_is_decided_in_this_method": false}, "notes_on_the_results": {"notes": ["By Löwdin's projections, Ga's p orbital along the axis of Vzz holds 0.56 electrons, and the two across it 0.56 each on average. These counts move charge from anions to cations, so they compare only between sites with like neighbours, and to about 0.03 electron. In our tests an imbalance of under 0.2 electron followed the gradient poorly.", "At Ag1, Ag2, Sn and S, a coarser mesh of k-points may change the gradient by up to a quarter, or by 0.04 × 10²¹ V/m² where it is small.", "Where the asymmetry is near 1, Vzz's sign and axis say little.", "The remaining notes are on the crystal's structure and ground state.", "The magnetic order is undecided, since no order with opposed spins was tried. DFT often gives a metal weak moments that the real one lacks, so this one's may not be real."]}, "run_times": {"this_property": ["r²SCAN single point with electric field gradients, 2 runs (8 atoms, spin-polarised): 66 s (972 k-points) and 1.7 min (2,000 k-points) on 16 vCPUs (AMD EPYC).", "r²SCAN single point (8 atoms, 432 k-points, spin-polarised): 54 s on 16 vCPUs (AMD EPYC).", "Together these used 59 vCPU-minutes."]}}